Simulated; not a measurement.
{"formula": "WIr2Zn", "space_group": "P4/mmm", "property": "optical response and colour of a metal", "method": {"name": "r²SCAN", "program": "dft", "known_error": "In our tests on 21 metals, its reflectance near 633 nm missed the measured one by 4 percentage points in the median, but by 19 to 28 in copper, TiN and AuAl₂, and in an earlier test by 38 in VN."}, "notes": ["The spectrum is that of independent particles, without local fields or spin–orbit coupling. The free electrons' damping isn't calculated, but taken as 0.1 eV. The transitions between bands are smeared by 0.1 eV, and their lifetimes, which would smooth peaks and dips, are left out.", "A reflectance is a flat surface's at normal incidence, and the colour is that of its mirror reflection in daylight. They and ε are means over polarisations. The film is free-standing and has that mean ε, and the sunlight is AM1.5G. The sphere is far smaller than the wavelength, and a value for a range is a mean over photon energy.", "The lowest plasmon is taken as the first energy at which ε₁ rises through zero with an ε₂ under 2, or under 5 if that zero is sharp."], "structure": {"cell": {"a": 2.825, "c": 7.157}, "sites": [["W", "1a", 0, 0, 0], ["Ir", "2h", 0.5, 0.5, 0.2542], ["Zn", "1b", 0, 0, 0.5]], "relaxed_in": "r²SCAN", "starting_structure": "a calculated one from the Alexandria database"}, "values": {"unscreened_plasma_energy_of_free_electrons_eV": 6.97, "least_unscreened_plasma_energy_over_polarisations_eV": 6.55, "polarisation_of_plasmon_and_onset": "none, as they are those of the mean ε", "lowest_plasmon_eV": null, "interband_onset_eV": null, "reflectance_percent": {"450 nm": 58, "550 nm": 61, "633 nm": 58, "650 nm": 56}, "permittivity_at_633_nm": {"ε1": 9.1, "ε2": 32}, "interband_ε2": {"0.5 eV": 30, "0.75 eV": 22, "1 eV": 23, "1.25 eV": 20, "1.5 eV": 19, "2 eV": 34, "3 eV": 20, "5 eV": 13}, "colour_CIELAB": {"L*": 82, "a*": 0, "b*": 2, "C*": 2}, "sunlight_absorbed_by_an_opaque_piece_percent": 37, "daylight_through_a_10_nm_film_percent": 14, "width_of_hyperbolic_range_eV": 0.0, "absorption_of_a_small_sphere_in_water_um2_per_um3": {"400 to 700 nm": 10, "700 to 1350 nm": 5.5}, "mean_interband_ε2_from_800_to_2500_nm": 23}, "ground_state": {"method": "r²SCAN", "program": "dft", "energy_above_hull_meV_per_atom": 0, "magnetic_order": "none"}, "notes_on_the_results": {"notes": ["The free electrons' plasma energy is 6.97 eV (7.2 across c and 6.6 along c). The mean ε₁ first rises through zero at 1.45 eV, but with an ε₂ of 20 that is too damped to count as a plasmon. The mean ε has no plasmon up to 24 eV.", "Up to 8 eV, the mean ε₂ of the transitions between bands has a local peak of 35 at 2.0 eV. It is already over 1 at 0.3 eV, the lowest energy that is looked at, so no onset is given.", "At 633 nm, depending on the polarisation, it reflects 56% across c and 61% along c, a contrast of 5 points.", "Between 0.5 and 5 eV, a small sphere of it in water absorbs with its most prominent peak at 1.40 eV, where its cross-section for each volume is 7.5 μm² per μm³ and ε is −0.07 + 17i for the polarisation that absorbs most. By 5 eV that cross-section has risen further, to 43. The sphere's plasmon needs ε₁ near −3.5 and a small ε₂.", "From 2.25 eV to 2.95 eV, ε₁ is negative for one polarisation and positive for another, and that is the widest of several such stretches. But to count as hyperbolic it has to be larger in size than ε₂ in both, and no such range is 0.05 eV wide. Within that stretch it comes nearest at 2.56 eV, where ε is 1.8 + 24i across c and −6.1 + 24i along c."]}, "run_times": {"this_property": ["r²SCAN single point with independent-particle optics (4 atoms, 968 k-points, 34 empty bands, k·p interpolation between the k-points): 9.2 min on 4 vCPUs (AMD EPYC)."]}}